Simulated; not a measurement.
{"material": "monolayer antimonene on NiSi₂(111)", "family": "contacts to monolayer semiconductors", "design": {"channel": "antimonene", "contact": "NiSi2", "face": null}, "system": "monolayer antimonene on NiSi₂(111)", "channel": "antimonene", "contact": "NiSi₂", "contact_structure": "fluorite", "contact_face": "(111)", "method": "One unstrained sheet on a slab of the contact, relaxed in r²SCAN+rVV10 by our DFT code, with 0.1 eV of Gaussian smearing, from a structure that the learned potential PET-MAD had chosen and relaxed. The free sheet's HSE06 band edges, with spin–orbit shifts from r²SCAN in VASP, are placed by the electrostatic potential at the sheet's innermost atoms. The values are the cells' weighted mean.", "check_against_measurements": {"summary": "Against published spectra of 18 monolayers on clean conductors (such as those of Bruix et al.), hole barriers were 0.20 eV off (root mean square, and 0.64 at worst), and the change from one channel to another 0.13 eV off, while three monolayer transistors' electron barriers (Xing et al. and Liu et al.) were 0.16 to 0.63 eV under the calculated ones. The change from one contact to another is much less sure: in those spectra it was 0.23 eV off, no better than predicting no change (0.20), and in devices, mostly of thicker flakes that were calculated as one sheet, it was 0.34 eV off against 0.42, a gain that rests on one laboratory's series, with only 5 of 14 large calculated changes measured at half their size or more. One more measured contact gave no result, as its relaxation didn't settle. A later comparison, with one spectrum each of MoSSe, WSSe, PtTe₂, phosphorene, arsenene and PbI₂ (such as that of Sakano et al.), was worse: their hole barriers were 0.38 eV off (0.73 for phosphorene), and a change of channel 0.41 eV, against 0.73 for predicting none. Beyond those, only the dichalcogenides of Mo and W, PtSe₂, InSe and GaSe were compared. The other properties, the metallic compounds and most of the other contacts weren't.", "properties": {"electron barrier": {"bar": "missed, with an error of 0.23 eV in a change of contact in spectra, against 0.20 for predicting no change, though it met the bar in devices and, over all the spectra, for a change of channel", "least_change_taken_as_resolved": "0.45 eV"}, "hole barrier": {"bar": "missed, with an error of 0.23 eV in a change of contact in spectra, against 0.20 for predicting no change, though it met the bar in devices and, over all the spectra, for a change of channel", "least_change_taken_as_resolved": "0.45 eV"}}, "failed": {"a barrier's change between two contacts, against spectra": "an error in a change of 0.23 eV, against a bar of 0.40 and 0.20 for predicting no change, though it beat that against devices"}}, "limits": "This is an ideal, clean and static contact to an undoped sheet, unlike a metal that is evaporated straight onto one. The free sheet's edges are moved rigidly, which leaves out the contact's screening of the gap and the mixing of their states. Barriers read from transistors can be far lower. Only pure Fe, Co and Ni have spin, and no charge density wave is looked for, though a contact's free top layer can relax into one. The sheet can shift one thin slab's work function by up to about 0.3 eV.", "caution": "Some of these results are doubtful; see the notes after them.", "definitions": "The electron barrier is the sheet's conduction edge less the Fermi level, and the hole barrier the Fermi level less its valence edge. The spacing is between the two facing planes of atoms. The work of separation parts the two without letting either relax.", "free_sheet": {"structure": "buckled honeycomb", "lattice_A": [4.071, 4.071], "ionisation_energy_eV": 4.9, "electron_affinity_eV": 3.431}, "values": {"electron_barrier_eV": 1.019, "hole_barrier_eV": 0.451, "work_function_of_slab_underside_eV": 4.749, "vacuum_level_change_on_adding_sheet_eV": -0.284, "rigid_work_of_separation_J_per_m2": 1.063, "spacing_between_outer_planes_A": 2.392}, "cells": [{"contact_thickness": "9 planes", "contact_strains": [0.0289, 0.0289], "area_A2": 172.2, "weight": 0.5, "values": {"electron_barrier_eV": 1.022, "hole_barrier_eV": 0.448, "work_function_of_slab_underside_eV": 4.75, "vacuum_level_change_on_adding_sheet_eV": -0.272, "rigid_work_of_separation_J_per_m2": 1.046, "spacing_between_outer_planes_A": 2.389}, "largest_force_eV_per_A": 0.029, "structure_from_learned_potential": {"cell_A": [[0.0, 14.101, 0.0], [-12.212, -7.051, 0.0], [0.0, 0.0, 26.232]], "symbols": ["Sb", "Sb", "Sb", "Sb", "Sb", "Sb", "Sb", "Sb", "Sb", "Sb", "Sb", "Sb", "Sb", "Sb", "Sb", "Sb", "Sb", "Sb", "Sb", "Sb", "Sb", "Sb", "Sb", "Sb", "Si", "Si", "Si", "Si", "Si", "Si", "Si", "Si", "Si", "Si", "Si", "Si", "Si", "Ni", "Ni", "Ni", "Ni", "Ni", "Ni", "Ni", "Ni", "Ni", "Ni", "Ni", "Ni", "Ni", "Si", "Si", "Si", "Si", "Si", "Si", "Si", "Si", "Si", "Si", "Si", "Si", "Si", "Si", "Si", "Si", "Si", "Si", "Si", "Si", "Si", "Si", "Si", "Si", "Si", "Si", "Ni", "Ni", "Ni", "Ni", "Ni", "Ni", "Ni", "Ni", "Ni", "Ni", "Ni", "Ni", "Ni", "Si", "Si", "Si", "Si", "Si", "Si", "Si", "Si", "Si", "Si", "Si", "Si", "Si", "Si", "Si", "Si", "Si", "Si", "Si", "Si", "Si", "Si", "Si", "Si", "Si", "Si", "Ni", "Ni", "Ni", "Ni", "Ni", "Ni", "Ni", "Ni", "Ni", "Ni", "Ni", "Ni", "Ni", "Si", "Si", "Si", "Si", "Si", "Si", "Si", "Si", "Si", "Si", "Si", "Si", "Si"], "positions_A": [[-16.866, 5.019, 16.911], [-14.83, 6.195, 18.558], [-12.849, 4.889, 16.907], [-10.719, 5.968, 18.542], [-14.934, 8.504, 16.866], [-12.385, 9.685, 18.722], [-16.91, 11.936, 17.019], [-14.538, 12.924, 18.298], [-10.732, 8.314, 16.892], [-9.505, 9.65, 19.222], [-12.345, 11.856, 16.801], [-10.386, 13.711, 19.223], [-14.926, 15.365, 16.866], [-12.982, 16.621, 18.557], [-6.909, 8.88, 16.804], [-5.003, 9.931, 18.718], [-8.775, 11.933, 17.647], [-6.434, 12.432, 19.232], [-10.95, 15.448, 16.905], [-8.919, 16.187, 18.72], [-7.056, 15.07, 16.802], [-5.035, 16.438, 18.294], [-8.666, 18.989, 16.86], [-6.744, 20.544, 18.291], [-0.033, -0.012, 14.581], [-0.979, 3.802, 14.524], [-3.74, 1.037, 14.494], [-6.546, -1.666, 14.545], [-9.446, -4.34, 14.545], [-1.848, 7.64, 14.493], [-4.7, 4.884, 14.436], [-7.497, 2.203, 14.521], [-10.314, -0.49, 14.55], [-2.787, 11.377, 14.585], [-5.624, 8.648, 14.522], [-8.511, 5.977, 14.493], [-11.276, 3.294, 14.583], [-3.147, 3.26, 13.733], [-4.074, 7.04, 13.732], [-6.881, 4.348, 13.731], [-9.643, 1.681, 13.714], [-0.308, 6.037, 13.742], [-5.004, 10.766, 13.715], [-7.897, 8.114, 13.742], [-10.681, 5.459, 13.715], [-1.214, 9.776, 13.714], [-5.9, 0.499, 13.742], [-8.772, -2.165, 13.797], [-11.667, -4.843, 13.715], [-2.207, -0.58, 13.715], [-1.602, 1.588, 13.123], [-2.483, 5.433, 13.143], [-5.334, 2.687, 13.141], [-8.121, 0.005, 13.134], [-10.978, -2.684, 13.135], [-3.395, 9.215, 13.124], [-6.286, 6.531, 13.142], [-9.104, 3.852, 13.123], [-11.832, 1.132, 13.126], [-4.383, -1.166, 13.126], [-7.218, -3.815, 13.133], [-10.099, 7.636, 13.125], [-0.631, 11.934, 13.104], [-10.646, 5.424, 11.461], [-11.586, -4.881, 11.461], [-2.192, -0.542, 11.461], [-5.01, 10.847, 11.461], [-7.828, 8.135, 11.461], [-0.313, 5.966, 11.461], [-3.131, 3.254, 11.461], [-5.949, 0.542, 11.461], [-8.768, -2.169, 11.461], [-1.252, 9.762, 11.461], [-4.071, 7.05, 11.461], [-6.889, 4.339, 11.461], [-9.707, 1.627, 11.461], [-1.566, 1.627, 10.768], [-2.505, 5.424, 10.768], [-5.323, 2.712, 10.768], [-8.141, 0.0, 10.768], [-10.959, -2.712, 10.768], [-3.444, 9.22, 10.768], [-6.262, 6.508, 10.768], [-9.081, 3.796, 10.768], [-11.899, 1.085, 10.768], [-4.384, -1.085, 10.768], [-7.202, -3.796, 10.768], [-10.02, 7.593, 10.768], [-0.626, 11.932, 10.768], [0.0, 0.0, 10.019], [-0.939, 3.796, 10.019], [-3.758, 1.085, 10.019], [-6.576, -1.627, 10.019], [-9.394, -4.339, 10.019], [-1.879, 7.593, 10.019], [-4.697, 4.881, 10.019], [-7.515, 2.169, 10.019], [-10.333, -0.542, 10.019], [-2.818, 11.389, 10.019], [-5.636, 8.678, 10.019], [-8.454, 5.966, 10.019], [-11.272, 3.254, 10.019], [-9.081, 3.796, 8.395], [-10.02, 7.593, 8.395], [-0.626, 11.932, 8.395], [-3.444, 9.22, 8.395], [-6.262, 6.508, 8.395], [-10.959, -2.712, 8.395], [-1.566, 1.627, 8.395], [-4.384, -1.085, 8.395], [-7.202, -3.796, 8.395], [-11.899, 1.085, 8.395], [-2.505, 5.424, 8.395], [-5.323, 2.712, 8.395], [-8.141, 0.0, 8.395], [0.0, 0.0, 7.728], [-0.939, 3.796, 7.728], [-3.758, 1.085, 7.728], [-6.576, -1.627, 7.728], [-9.394, -4.339, 7.728], [-1.879, 7.593, 7.728], [-4.697, 4.881, 7.728], [-7.515, 2.169, 7.728], [-10.333, -0.542, 7.728], [-2.818, 11.389, 7.728], [-5.636, 8.678, 7.728], [-8.454, 5.966, 7.728], [-11.272, 3.254, 7.728], [-10.646, 5.424, 7.0], [-11.586, -4.881, 7.0], [-2.192, -0.542, 7.0], [-5.01, 10.847, 7.0], [-7.828, 8.135, 7.0], [-0.313, 5.966, 7.0], [-3.131, 3.254, 7.0], [-5.949, 0.542, 7.0], [-8.768, -2.169, 7.0], [-1.252, 9.762, 7.0], [-4.071, 7.05, 7.0], [-6.889, 4.339, 7.0], [-9.707, 1.627, 7.0]]}, "structure_after_dft": {"cell_A": [[0.0, 14.101, 0.0], [-12.212, -7.051, 0.0], [0.0, 0.0, 26.232]], "symbols": ["Sb", "Sb", "Sb", "Sb", "Sb", "Sb", "Sb", "Sb", "Sb", "Sb", "Sb", "Sb", "Sb", "Sb", "Sb", "Sb", "Sb", "Sb", "Sb", "Sb", "Sb", "Sb", "Sb", "Sb", "Si", "Si", "Si", "Si", "Si", "Si", "Si", "Si", "Si", "Si", "Si", "Si", "Si", "Ni", "Ni", "Ni", "Ni", "Ni", "Ni", "Ni", "Ni", "Ni", "Ni", "Ni", "Ni", "Ni", "Si", "Si", "Si", "Si", "Si", "Si", "Si", "Si", "Si", "Si", "Si", "Si", "Si", "Si", "Si", "Si", "Si", "Si", "Si", "Si", "Si", "Si", "Si", "Si", "Si", "Si", "Ni", "Ni", "Ni", "Ni", "Ni", "Ni", "Ni", "Ni", "Ni", "Ni", "Ni", "Ni", "Ni", "Si", "Si", "Si", "Si", "Si", "Si", "Si", "Si", "Si", "Si", "Si", "Si", "Si", "Si", "Si", "Si", "Si", "Si", "Si", "Si", "Si", "Si", "Si", "Si", "Si", "Si", "Ni", "Ni", "Ni", "Ni", "Ni", "Ni", "Ni", "Ni", "Ni", "Ni", "Ni", "Ni", "Ni", "Si", "Si", "Si", "Si", "Si", "Si", "Si", "Si", "Si", "Si", "Si", "Si", "Si"], "positions_A": [[-16.815, 5.081, 16.847], [-14.786, 6.226, 18.523], [-12.844, 4.882, 16.89], [-10.706, 5.895, 18.52], [-14.916, 8.535, 16.836], [-12.352, 9.65, 18.584], [-16.913, 11.933, 16.999], [-14.537, 12.921, 18.234], [-10.687, 8.223, 16.841], [-9.476, 9.69, 19.13], [-12.35, 11.864, 16.718], [-10.36, 13.664, 19.134], [-14.969, 15.362, 16.835], [-13.036, 16.63, 18.524], [-6.923, 8.868, 16.716], [-5.007, 9.971, 18.585], [-8.772, 11.934, 17.51], [-6.479, 12.44, 19.134], [-11.031, 15.445, 16.847], [-8.958, 16.173, 18.586], [-7.043, 15.066, 16.718], [-5.034, 16.431, 18.234], [-8.643, 18.951, 16.834], [-6.746, 20.548, 18.233], [-0.034, -0.006, 14.552], [-1.0, 3.785, 14.474], [-3.738, 1.047, 14.468], [-6.535, -1.677, 14.506], [-9.458, -4.351, 14.506], [-1.859, 7.63, 14.469], [-4.698, 4.88, 14.41], [-7.497, 2.225, 14.474], [-10.312, -0.482, 14.506], [-2.799, 11.363, 14.554], [-5.598, 8.632, 14.474], [-8.499, 5.965, 14.468], [-11.262, 3.283, 14.553], [-3.153, 3.253, 13.724], [-4.061, 7.033, 13.725], [-6.88, 4.356, 13.725], [-9.643, 1.671, 13.717], [-0.302, 6.015, 13.754], [-5.005, 10.768, 13.717], [-7.878, 8.12, 13.753], [-10.673, 5.455, 13.726], [-1.213, 9.767, 13.725], [-5.914, 0.507, 13.753], [-8.768, -2.17, 13.766], [-11.658, -4.847, 13.718], [-2.209, -0.581, 13.725], [-1.605, 1.589, 13.127], [-2.487, 5.423, 13.146], [-5.334, 2.694, 13.147], [-8.114, 0.009, 13.131], [-10.983, -2.692, 13.132], [-3.393, 9.205, 13.127], [-6.273, 6.525, 13.147], [-9.095, 3.848, 13.127], [-11.841, 1.123, 13.137], [-4.381, -1.156, 13.137], [-7.208, -3.826, 13.131], [-10.084, 7.624, 13.137], [-0.628, 11.931, 13.119], [-10.646, 5.424, 11.482], [-11.586, -4.881, 11.482], [-2.192, -0.542, 11.482], [-5.01, 10.847, 11.482], [-7.828, 8.135, 11.482], [-0.313, 5.966, 11.482], [-3.131, 3.254, 11.482], [-5.949, 0.542, 11.482], [-8.768, -2.169, 11.482], [-1.252, 9.762, 11.482], [-4.071, 7.05, 11.482], [-6.889, 4.339, 11.482], [-9.707, 1.627, 11.482], [-1.566, 1.627, 10.757], [-2.505, 5.424, 10.757], [-5.323, 2.712, 10.757], [-8.141, 0.0, 10.757], [-10.959, -2.712, 10.757], [-3.444, 9.22, 10.757], [-6.262, 6.508, 10.757], [-9.081, 3.796, 10.757], [-11.899, 1.085, 10.757], [-4.384, -1.085, 10.757], [-7.202, -3.796, 10.757], [-10.02, 7.593, 10.757], [-0.626, 11.932, 10.757], [0.0, 0.0, 10.039], [-0.939, 3.796, 10.039], [-3.758, 1.085, 10.039], [-6.576, -1.627, 10.039], [-9.394, -4.339, 10.039], [-1.879, 7.593, 10.039], [-4.697, 4.881, 10.039], [-7.515, 2.169, 10.039], [-10.333, -0.542, 10.039], [-2.818, 11.389, 10.039], [-5.636, 8.678, 10.039], [-8.454, 5.966, 10.039], [-11.272, 3.254, 10.039], [-9.081, 3.796, 8.399], [-10.02, 7.593, 8.399], [-0.626, 11.932, 8.399], [-3.444, 9.22, 8.399], [-6.262, 6.508, 8.399], [-10.959, -2.712, 8.399], [-1.566, 1.627, 8.399], [-4.384, -1.085, 8.399], [-7.202, -3.796, 8.399], [-11.899, 1.085, 8.399], [-2.505, 5.424, 8.399], [-5.323, 2.712, 8.399], [-8.141, 0.0, 8.399], [0.0, 0.0, 7.765], [-0.939, 3.796, 7.765], [-3.758, 1.085, 7.765], [-6.576, -1.627, 7.765], [-9.394, -4.339, 7.765], [-1.879, 7.593, 7.765], [-4.697, 4.881, 7.765], [-7.515, 2.169, 7.765], [-10.333, -0.542, 7.765], [-2.818, 11.389, 7.765], [-5.636, 8.678, 7.765], [-8.454, 5.966, 7.765], [-11.272, 3.254, 7.765], [-10.646, 5.424, 7.083], [-11.586, -4.881, 7.083], [-2.192, -0.542, 7.083], [-5.01, 10.847, 7.083], [-7.828, 8.135, 7.083], [-0.313, 5.966, 7.083], [-3.131, 3.254, 7.083], [-5.949, 0.542, 7.083], [-8.768, -2.169, 7.083], [-1.252, 9.762, 7.083], [-4.071, 7.05, 7.083], [-6.889, 4.339, 7.083], [-9.707, 1.627, 7.083]]}}, {"contact_thickness": "12 planes", "contact_strains": [0.0289, 0.0289], "area_A2": 172.2, "weight": 0.5, "values": {"electron_barrier_eV": 1.016, "hole_barrier_eV": 0.453, "work_function_of_slab_underside_eV": 4.748, "vacuum_level_change_on_adding_sheet_eV": -0.297, "rigid_work_of_separation_J_per_m2": 1.081, "spacing_between_outer_planes_A": 2.395}, "largest_force_eV_per_A": 0.029, "structure_from_learned_potential": {"cell_A": [[0.0, 14.101, 0.0], [-12.212, -7.051, 0.0], [0.0, 0.0, 29.284]], "symbols": ["Sb", "Sb", "Sb", "Sb", "Sb", "Sb", "Sb", "Sb", "Sb", "Sb", "Sb", "Sb", "Sb", "Sb", "Sb", "Sb", "Sb", "Sb", "Sb", "Sb", "Sb", "Sb", "Sb", "Sb", "Si", "Si", "Si", "Si", "Si", "Si", "Si", "Si", "Si", "Si", "Si", "Si", "Si", "Ni", "Ni", "Ni", "Ni", "Ni", "Ni", "Ni", "Ni", "Ni", "Ni", "Ni", "Ni", "Ni", "Si", "Si", "Si", "Si", "Si", "Si", "Si", "Si", "Si", "Si", "Si", "Si", "Si", "Si", "Si", "Si", "Si", "Si", "Si", "Si", "Si", "Si", "Si", "Si", "Si", "Si", "Ni", "Ni", "Ni", "Ni", "Ni", "Ni", "Ni", "Ni", "Ni", "Ni", "Ni", "Ni", "Ni", "Si", "Si", "Si", "Si", "Si", "Si", "Si", "Si", "Si", "Si", "Si", "Si", "Si", "Si", "Si", "Si", "Si", "Si", "Si", "Si", "Si", "Si", "Si", "Si", "Si", "Si", "Ni", "Ni", "Ni", "Ni", "Ni", "Ni", "Ni", "Ni", "Ni", "Ni", "Ni", "Ni", "Ni", "Si", "Si", "Si", "Si", "Si", "Si", "Si", "Si", "Si", "Si", "Si", "Si", "Si", "Si", "Si", "Si", "Si", "Si", "Si", "Si", "Si", "Si", "Si", "Si", "Si", "Si", "Ni", "Ni", "Ni", "Ni", "Ni", "Ni", "Ni", "Ni", "Ni", "Ni", "Ni", "Ni", "Ni", "Si", "Si", "Si", "Si", "Si", "Si", "Si", "Si", "Si", "Si", "Si", "Si", "Si"], "positions_A": [[-16.865, 5.02, 19.964], [-14.827, 6.196, 21.608], [-12.85, 4.888, 19.956], [-10.718, 5.963, 21.592], [-14.934, 8.505, 19.914], [-12.385, 9.684, 21.773], [-16.911, 11.935, 20.068], [-14.538, 12.922, 21.346], [-10.728, 8.312, 19.947], [-9.505, 9.647, 22.274], [-12.344, 11.853, 19.852], [-10.388, 13.711, 22.275], [-14.928, 15.364, 19.915], [-12.986, 16.621, 21.606], [-6.909, 8.882, 19.853], [-5.004, 9.931, 21.768], [-8.775, 11.932, 20.703], [-6.433, 12.433, 22.284], [-10.954, 15.447, 19.958], [-8.92, 16.187, 21.77], [-7.059, 15.069, 19.851], [-5.036, 16.436, 21.342], [-8.665, 18.988, 19.909], [-6.744, 20.546, 21.339], [-0.031, -0.012, 17.628], [-0.977, 3.8, 17.572], [-3.74, 1.037, 17.541], [-6.546, -1.667, 17.594], [-9.445, -4.338, 17.596], [-1.848, 7.64, 17.541], [-4.699, 4.884, 17.485], [-7.498, 2.202, 17.568], [-10.312, -0.49, 17.598], [-2.786, 11.377, 17.634], [-5.622, 8.65, 17.571], [-8.51, 5.978, 17.541], [-11.275, 3.293, 17.631], [-3.145, 3.26, 16.775], [-4.074, 7.04, 16.774], [-6.88, 4.347, 16.774], [-9.643, 1.68, 16.756], [-0.307, 6.036, 16.784], [-5.003, 10.767, 16.757], [-7.895, 8.114, 16.784], [-10.679, 5.458, 16.756], [-1.214, 9.775, 16.756], [-5.9, 0.5, 16.783], [-8.77, -2.165, 16.836], [-11.665, -4.843, 16.756], [-2.206, -0.58, 16.757], [-1.6, 1.588, 16.17], [-2.482, 5.433, 16.191], [-5.332, 2.687, 16.189], [-8.12, 0.005, 16.18], [-10.976, -2.685, 16.181], [-3.396, 9.216, 16.171], [-6.286, 6.531, 16.19], [-9.103, 3.85, 16.17], [-11.832, 1.131, 16.174], [-4.382, -1.164, 16.174], [-7.216, -3.815, 16.18], [-10.096, 7.636, 16.173], [-0.63, 11.934, 16.151], [-10.646, 5.424, 14.511], [-11.586, -4.881, 14.511], [-2.192, -0.542, 14.511], [-5.01, 10.847, 14.511], [-7.828, 8.135, 14.511], [-0.313, 5.966, 14.511], [-3.131, 3.254, 14.511], [-5.949, 0.542, 14.511], [-8.768, -2.169, 14.511], [-1.252, 9.762, 14.511], [-4.071, 7.05, 14.511], [-6.889, 4.339, 14.511], [-9.707, 1.627, 14.511], [-1.566, 1.627, 13.804], [-2.505, 5.424, 13.804], [-5.323, 2.712, 13.804], [-8.141, 0.0, 13.804], [-10.959, -2.712, 13.804], [-3.444, 9.22, 13.804], [-6.262, 6.508, 13.804], [-9.081, 3.796, 13.804], [-11.899, 1.085, 13.804], [-4.384, -1.085, 13.804], [-7.202, -3.796, 13.804], [-10.02, 7.593, 13.804], [-0.626, 11.932, 13.804], [0.0, 0.0, 13.084], [-0.939, 3.796, 13.084], [-3.758, 1.085, 13.084], [-6.576, -1.627, 13.084], [-9.394, -4.339, 13.084], [-1.879, 7.593, 13.084], [-4.697, 4.881, 13.084], [-7.515, 2.169, 13.084], [-10.333, -0.542, 13.084], [-2.818, 11.389, 13.084], [-5.636, 8.678, 13.084], [-8.454, 5.966, 13.084], [-11.272, 3.254, 13.084], [-9.081, 3.796, 11.477], [-10.02, 7.593, 11.477], [-0.626, 11.932, 11.477], [-3.444, 9.22, 11.477], [-6.262, 6.508, 11.477], [-10.959, -2.712, 11.477], [-1.566, 1.627, 11.477], [-4.384, -1.085, 11.477], [-7.202, -3.796, 11.477], [-11.899, 1.085, 11.477], [-2.505, 5.424, 11.477], [-5.323, 2.712, 11.477], [-8.141, 0.0, 11.477], [0.0, 0.0, 10.774], [-0.939, 3.796, 10.774], [-3.758, 1.085, 10.774], [-6.576, -1.627, 10.774], [-9.394, -4.339, 10.774], [-1.879, 7.593, 10.774], [-4.697, 4.881, 10.774], [-7.515, 2.169, 10.774], [-10.333, -0.542, 10.774], [-2.818, 11.389, 10.774], [-5.636, 8.678, 10.774], [-8.454, 5.966, 10.774], [-11.272, 3.254, 10.774], [-10.646, 5.424, 10.014], [-11.586, -4.881, 10.014], [-2.192, -0.542, 10.014], [-5.01, 10.847, 10.014], [-7.828, 8.135, 10.014], [-0.313, 5.966, 10.014], [-3.131, 3.254, 10.014], [-5.949, 0.542, 10.014], [-8.768, -2.169, 10.014], [-1.252, 9.762, 10.014], [-4.071, 7.05, 10.014], [-6.889, 4.339, 10.014], [-9.707, 1.627, 10.014], [-7.515, 2.169, 8.399], [-8.454, 5.966, 8.399], [-11.272, 3.254, 8.399], [-1.879, 7.593, 8.399], [-4.697, 4.881, 8.399], [-9.394, -4.339, 8.399], [0.0, 14.101, 8.399], [-2.818, 11.389, 8.399], [-5.636, 8.678, 8.399], [-10.333, -0.542, 8.399], [-0.939, 3.796, 8.399], [-3.758, 1.085, 8.399], [-6.576, -1.627, 8.399], [-10.646, 5.424, 7.729], [-11.586, -4.881, 7.729], [-2.192, -0.542, 7.729], [-5.01, 10.847, 7.729], [-7.828, 8.135, 7.729], [-0.313, 5.966, 7.729], [-3.131, 3.254, 7.729], [-5.949, 0.542, 7.729], [-8.768, -2.169, 7.729], [-1.252, 9.762, 7.729], [-4.071, 7.05, 7.729], [-6.889, 4.339, 7.729], [-9.707, 1.627, 7.729], [-9.081, 3.796, 7.0], [-10.02, 7.593, 7.0], [-0.626, 11.932, 7.0], [-3.444, 9.22, 7.0], [-6.262, 6.508, 7.0], [-10.959, -2.712, 7.0], [-1.566, 1.627, 7.0], [-4.384, -1.085, 7.0], [-7.202, -3.796, 7.0], [-11.899, 1.085, 7.0], [-2.505, 5.424, 7.0], [-5.323, 2.712, 7.0], [-8.141, 0.0, 7.0]]}, "structure_after_dft": {"cell_A": [[0.0, 14.101, 0.0], [-12.212, -7.051, 0.0], [0.0, 0.0, 29.284]], "symbols": ["Sb", "Sb", "Sb", "Sb", "Sb", "Sb", "Sb", "Sb", "Sb", "Sb", "Sb", "Sb", "Sb", "Sb", "Sb", "Sb", "Sb", "Sb", "Sb", "Sb", "Sb", "Sb", "Sb", "Sb", "Si", "Si", "Si", "Si", "Si", "Si", "Si", "Si", "Si", "Si", "Si", "Si", "Si", "Ni", "Ni", "Ni", "Ni", "Ni", "Ni", "Ni", "Ni", "Ni", "Ni", "Ni", "Ni", "Ni", "Si", "Si", "Si", "Si", "Si", "Si", "Si", "Si", "Si", "Si", "Si", "Si", "Si", "Si", "Si", "Si", "Si", "Si", "Si", "Si", "Si", "Si", "Si", "Si", "Si", "Si", "Ni", "Ni", "Ni", "Ni", "Ni", "Ni", "Ni", "Ni", "Ni", "Ni", "Ni", "Ni", "Ni", "Si", "Si", "Si", "Si", "Si", "Si", "Si", "Si", "Si", "Si", "Si", "Si", "Si", "Si", "Si", "Si", "Si", "Si", "Si", "Si", "Si", "Si", "Si", "Si", "Si", "Si", "Ni", "Ni", "Ni", "Ni", "Ni", "Ni", "Ni", "Ni", "Ni", "Ni", "Ni", "Ni", "Ni", "Si", "Si", "Si", "Si", "Si", "Si", "Si", "Si", "Si", "Si", "Si", "Si", "Si", "Si", "Si", "Si", "Si", "Si", "Si", "Si", "Si", "Si", "Si", "Si", "Si", "Si", "Ni", "Ni", "Ni", "Ni", "Ni", "Ni", "Ni", "Ni", "Ni", "Ni", "Ni", "Ni", "Ni", "Si", "Si", "Si", "Si", "Si", "Si", "Si", "Si", "Si", "Si", "Si", "Si", "Si"], "positions_A": [[-16.793, 5.073, 19.887], [-14.788, 6.228, 21.582], [-12.844, 4.882, 19.95], [-10.702, 5.895, 21.578], [-14.927, 8.539, 19.904], [-12.347, 9.635, 21.652], [-16.913, 11.931, 20.06], [-14.541, 12.911, 21.309], [-10.703, 8.209, 19.883], [-9.451, 9.678, 22.135], [-12.361, 11.84, 19.796], [-10.382, 13.647, 22.14], [-14.968, 15.349, 19.902], [-13.038, 16.626, 21.583], [-6.898, 8.869, 19.794], [-4.997, 9.983, 21.652], [-8.774, 11.933, 20.52], [-6.482, 12.469, 22.137], [-11.035, 15.465, 19.89], [-8.973, 16.175, 21.654], [-7.058, 15.086, 19.796], [-5.041, 16.438, 21.31], [-8.632, 18.957, 19.901], [-6.736, 20.548, 21.308], [-0.029, -0.006, 17.592], [-0.993, 3.794, 17.532], [-3.734, 1.049, 17.531], [-6.529, -1.673, 17.551], [-9.457, -4.359, 17.55], [-1.862, 7.632, 17.531], [-4.698, 4.88, 17.468], [-7.492, 2.216, 17.532], [-10.32, -0.478, 17.551], [-2.802, 11.368, 17.594], [-5.609, 8.633, 17.532], [-8.498, 5.961, 17.53], [-11.264, 3.278, 17.593], [-3.148, 3.26, 16.771], [-4.069, 7.033, 16.771], [-6.877, 4.349, 16.771], [-9.644, 1.669, 16.756], [-0.305, 6.024, 16.789], [-5.006, 10.769, 16.756], [-7.884, 8.113, 16.789], [-10.672, 5.447, 16.767], [-1.22, 9.77, 16.767], [-5.905, 0.505, 16.789], [-8.768, -2.17, 16.809], [-11.656, -4.848, 16.757], [-2.203, -0.576, 16.767], [-1.607, 1.598, 16.177], [-2.488, 5.429, 16.198], [-5.328, 2.693, 16.198], [-8.109, 0.012, 16.184], [-10.988, -2.69, 16.185], [-3.401, 9.199, 16.177], [-6.277, 6.52, 16.198], [-9.087, 3.844, 16.177], [-11.844, 1.124, 16.183], [-4.378, -1.154, 16.183], [-7.208, -3.832, 16.184], [-10.084, 7.62, 16.183], [-0.628, 11.931, 16.159], [-10.646, 5.424, 14.524], [-11.586, -4.881, 14.524], [-2.192, -0.542, 14.524], [-5.01, 10.847, 14.524], [-7.828, 8.135, 14.524], [-0.313, 5.966, 14.524], [-3.131, 3.254, 14.524], [-5.949, 0.542, 14.524], [-8.768, -2.169, 14.524], [-1.252, 9.762, 14.524], [-4.071, 7.05, 14.524], [-6.889, 4.339, 14.524], [-9.707, 1.627, 14.524], [-1.566, 1.627, 13.807], [-2.505, 5.424, 13.807], [-5.323, 2.712, 13.807], [-8.141, 0.0, 13.807], [-10.959, -2.712, 13.807], [-3.444, 9.22, 13.807], [-6.262, 6.508, 13.807], [-9.081, 3.796, 13.807], [-11.899, 1.085, 13.807], [-4.384, -1.085, 13.807], [-7.202, -3.796, 13.807], [-10.02, 7.593, 13.807], [-0.626, 11.932, 13.807], [0.0, 0.0, 13.085], [-0.939, 3.796, 13.085], [-3.758, 1.085, 13.085], [-6.576, -1.627, 13.085], [-9.394, -4.339, 13.085], [-1.879, 7.593, 13.085], [-4.697, 4.881, 13.085], [-7.515, 2.169, 13.085], [-10.333, -0.542, 13.085], [-2.818, 11.389, 13.085], [-5.636, 8.678, 13.085], [-8.454, 5.966, 13.085], [-11.272, 3.254, 13.085], [-9.081, 3.796, 11.49], [-10.02, 7.593, 11.49], [-0.626, 11.932, 11.49], [-3.444, 9.22, 11.49], [-6.262, 6.508, 11.49], [-10.959, -2.712, 11.49], [-1.566, 1.627, 11.49], [-4.384, -1.085, 11.49], [-7.202, -3.796, 11.49], [-11.899, 1.085, 11.49], [-2.505, 5.424, 11.49], [-5.323, 2.712, 11.49], [-8.141, 0.0, 11.49], [0.0, 0.0, 10.762], [-0.939, 3.796, 10.762], [-3.758, 1.085, 10.762], [-6.576, -1.627, 10.762], [-9.394, -4.339, 10.762], [-1.879, 7.593, 10.762], [-4.697, 4.881, 10.762], [-7.515, 2.169, 10.762], [-10.333, -0.542, 10.762], [-2.818, 11.389, 10.762], [-5.636, 8.678, 10.762], [-8.454, 5.966, 10.762], [-11.272, 3.254, 10.762], [-10.646, 5.424, 10.03], [-11.586, -4.881, 10.03], [-2.192, -0.542, 10.03], [-5.01, 10.847, 10.03], [-7.828, 8.135, 10.03], [-0.313, 5.966, 10.03], [-3.131, 3.254, 10.03], [-5.949, 0.542, 10.03], [-8.768, -2.169, 10.03], [-1.252, 9.762, 10.03], [-4.071, 7.05, 10.03], [-6.889, 4.339, 10.03], [-9.707, 1.627, 10.03], [-7.515, 2.169, 8.404], [-8.454, 5.966, 8.404], [-11.272, 3.254, 8.404], [-1.879, 7.593, 8.404], [-4.697, 4.881, 8.404], [-9.394, -4.339, 8.404], [0.0, 14.101, 8.404], [-2.818, 11.389, 8.404], [-5.636, 8.678, 8.404], [-10.333, -0.542, 8.404], [-0.939, 3.796, 8.404], [-3.758, 1.085, 8.404], [-6.576, -1.627, 8.404], [-10.646, 5.424, 7.76], [-11.586, -4.881, 7.76], [-2.192, -0.542, 7.76], [-5.01, 10.847, 7.76], [-7.828, 8.135, 7.76], [-0.313, 5.966, 7.76], [-3.131, 3.254, 7.76], [-5.949, 0.542, 7.76], [-8.768, -2.169, 7.76], [-1.252, 9.762, 7.76], [-4.071, 7.05, 7.76], [-6.889, 4.339, 7.76], [-9.707, 1.627, 7.76], [-9.081, 3.796, 7.074], [-10.02, 7.593, 7.074], [-0.626, 11.932, 7.074], [-3.444, 9.22, 7.074], [-6.262, 6.508, 7.074], [-10.959, -2.712, 7.074], [-1.566, 1.627, 7.074], [-4.384, -1.085, 7.074], [-7.202, -3.796, 7.074], [-11.899, 1.085, 7.074], [-2.505, 5.424, 7.074], [-5.323, 2.712, 7.074], [-8.141, 0.0, 7.074]]}}], "notes_on_the_results": {"notes": ["in the first cell, the atoms of the sheet's lowest plane lie from 2.22 to 3.02 Å over the contact's top plane, and the barriers are means over places that differ by up to 0.58 eV", "in the second cell, the atoms of the sheet's lowest plane lie from 2.25 to 2.98 Å over the contact's top plane, and the barriers are means over places that differ by up to 0.52 eV", "a bond in the sheet has changed by over 10%, so the barriers only say where the free sheet's edges would lie"]}, "run_times": ["starting structure from the learned potential PET-MAD, 2 runs (141 to 180 atoms): 200 to 231 s each on 16 vCPUs (AMD EPYC).", "r²SCAN+rVV10 relaxation in our DFT code, 2 runs (141 to 180 atoms): 417 to 1,196 s each on 60 vCPUs (AMD EPYC, Intel Xeon).", "r²SCAN+rVV10 single point in our DFT code, 2 runs (141 to 180 atoms): 200 to 464 s each on 60 vCPUs (AMD EPYC).", "r²SCAN+rVV10 single points on the whole and its two parts in our DFT code, 2 runs (141 to 180 atoms): 172 to 1,066 s each on 60 vCPUs (AMD EPYC, Intel Xeon)."]}